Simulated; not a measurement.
{"formula": "Y12ZrIn3", "space_group": "P4/mmm", "property": "magnetic moments under pressure", "method": {"name": "r²SCAN, from cells of slightly less and more volume with the shape and atoms relaxed, at 0 K", "program": "dft", "known_error": "In our tests of r²SCAN on three strongly magnetic metals, the net moment's fall with pressure was within 12% of the measured one in two of them, but three times too small in YFe₂, and in 29 crystals whose d ln m/d ln V was 1 or more, another meta-GGA found no magnetic order in half, and typically differed by a factor of two in the rest."}, "notes": ["The remaining notes are on the crystal's structure and ground state.", "r²SCAN can give a metal moments that are too large, or that the real one lacks, and can choose the wrong order."], "values": {"log_moment_slope_with_log_volume": 0.75, "hydrostatic_bulk_modulus_GPa": 48.2}, "structure": {"cell": {"a": 4.872, "c": 19.78}, "sites": [["Y", "1a", 0, 0, 0], ["Y", "1b", 0, 0, 0.5], ["Y", "2g", 0, 0, 0.2537], ["Y", "4i", 0, 0.5, 0.1266], ["Y", "4i", 0, 0.5, 0.3763], ["Zr", "1c", 0.5, 0.5, 0], ["In", "1d", 0.5, 0.5, 0.5], ["In", "2h", 0.5, 0.5, 0.2539]], "relaxed_in": "r²SCAN", "starting_structure": "a calculated one from the Alexandria database"}, "ground_state": {"method": "r²SCAN", "program": "dft", "energy_above_hull_meV_per_atom": 64, "magnetic_order": "ferrimagnetic"}, "notes_on_the_results": {"notes": ["With 2% less and more volume (steps of 0.02 in ln V), and the shape and atoms relaxed, in the same magnetic order, the pressure changes by +1.00 and −0.93 GPa, which is a bulk modulus of 48.2 GPa. Each 1% of volume changes a by 0.34% and c by 0.31%.", "The integral of the spin density's size, which is 0.38 μB per atom, changes by −1.50% when squeezed and by +1.52% when stretched, so d ln m/d ln V is 0.75. The net moment changes by +0.008 and −0.008 μB per formula unit."]}, "run_times": {"this_property": ["r²SCAN relaxation in a fixed cell, 7 runs (16 atoms, 196 k-points, spin-polarised): from 19 s (1 step) to 87 s (3 steps) on 16 vCPUs, summing to 5.0 min."]}}